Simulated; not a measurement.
{"material": "amorphous Si₅₆Mg₄₄ oxynitride with 21% N", "nominal_atomic_percent": {"Mg": 18.24, "N": 12.29, "O": 46.24, "Si": 23.22}, "how_its_cells_were_made": "The learned potential PET-MAD-S 1.6 cooled 6 melts of about 98 atoms (starting temperature 3700 to 4000 K) at 81 to 88 K/ps, with its pressure corrected to DFT's, to 45% of their starting temperature, and then to 300 K in a few ps. VASP, in r²SCAN+rVV10 without spin, then relaxed each glass's atoms and volume at 0 K. Springs kept the hot anions from pairing. So fast a quench leaves more disorder than a real glass has, and the composition may really crystallise or unmix.", "cell": "Number 6 of 6. One cell's values scatter about the glass's.", "atoms_in_the_cell": {"Mg": 18, "N": 12, "O": 46, "Si": 23}, "structure": {"method": "A learned potential's quench, last relaxed in r²SCAN+rVV10 by our DFT code.", "cubic_cell_side_angstrom": 10.42, "positions_angstrom": {"Mg": [[0.84, 0.81, 9.16], [0.3, 5.24, 3.11], [5.19, 6.37, 2.0], [3.74, 8.76, 9.74], [8.97, 6.24, 0.37], [5.45, 0.67, 8.59], [1.16, 9.05, 0.59], [7.79, 7.34, 7.15], [1.58, 6.26, 9.34], [8.5, 6.46, 4.2], [5.14, 9.61, 5.83], [8.07, 4.13, 6.15], [3.2, 4.69, 4.15], [0.25, 3.13, 0.26], [0.7, 8.7, 4.18], [3.12, 7.27, 6.73], [10.09, 1.1, 6.37], [6.73, 3.68, 9.47]], "N": [[1.44, 1.3, 0.67], [9.91, 2.52, 8.78], [1.54, 0.84, 7.29], [3.84, 1.81, 9.43], [6.34, 5.01, 3.07], [9.31, 10.33, 9.18], [5.59, 6.77, 10.38], [1.69, 8.69, 6.18], [4.31, 0.03, 3.99], [4.77, 4.97, 5.35], [3.73, 10.24, 1.11], [3.31, 5.46, 2.17]], "O": [[0.97, 9.73, 2.48], [2.51, 4.32, 10.05], [4.45, 2.97, 3.69], [7.55, 4.63, 0.53], [1.09, 7.05, 2.86], [3.6, 8.01, 2.73], [7.31, 8.89, 6.09], [10.14, 7.86, 10.24], [3.9, 9.61, 7.5], [6.65, 3.07, 5.12], [1.33, 6.47, 7.4], [3.38, 1.98, 5.65], [5.75, 9.37, 9.62], [3.54, 6.78, 8.63], [9.68, 8.07, 7.61], [2.64, 3.47, 7.63], [7.83, 7.82, 9.07], [10.04, 7.2, 5.25], [7.88, 2.95, 2.62], [7.27, 6.08, 5.67], [5.9, 6.35, 7.65], [1.86, 9.37, 9.03], [7.65, 8.2, 1.0], [3.54, 2.79, 1.38], [5.79, 8.87, 2.45], [5.9, 0.92, 6.67], [8.41, 2.06, 6.44], [7.38, 0.53, 4.55], [1.49, 5.01, 4.79], [4.86, 4.4, 9.02], [9.0, 1.98, 0.57], [1.09, 4.06, 1.76], [7.1, 1.76, 9.22], [8.16, 8.58, 3.59], [4.81, 7.61, 5.7], [9.43, 4.46, 4.61], [7.96, 4.45, 8.17], [2.33, 7.43, 0.51], [9.74, 9.98, 5.19], [0.82, 2.73, 5.8], [10.05, 1.51, 2.84], [2.15, 1.61, 3.37], [10.08, 4.65, 6.99], [8.9, 5.64, 2.35], [7.77, 0.26, 1.97], [10.19, 5.05, 9.67]], "Si": [[8.63, 1.62, 2.1], [2.5, 6.99, 2.07], [4.26, 9.56, 2.56], [1.08, 0.93, 2.33], [2.27, 9.75, 7.42], [4.95, 6.1, 8.98], [8.2, 9.59, 4.97], [6.58, 8.11, 10.12], [3.49, 3.39, 9.02], [2.17, 2.23, 6.65], [7.35, 9.16, 2.27], [5.62, 4.0, 4.25], [9.32, 8.68, 9.1], [7.04, 1.59, 5.76], [9.54, 4.14, 8.45], [0.47, 7.57, 6.6], [0.3, 4.27, 5.56], [2.66, 4.15, 1.32], [3.62, 1.54, 4.1], [5.63, 6.25, 5.96], [3.22, 1.34, 0.55], [8.68, 1.45, 9.4], [7.64, 4.5, 2.14]]}}, "density": {"method": "The volume that VASP's r²SCAN+rVV10 gave after the learned potential's quench.", "known_error": "It was 4% from the measured density (root mean square) in 45 oxide glasses and dense films.", "g_per_cm3": 2.92}, "thermal_conductivity": {"method": "Calculated by the harmonic theory of Allen and Feldman, in r²SCAN+rVV10 without spin, by our plane-wave PAW DFT code. That relaxed the cell's atoms again at its volume, to 0.003 eV/Å, and found its force constants by perturbation theory, at 500 eV and Γ. They were interpolated to 4×4×4 wavevectors, with the long-ranged forces of the Born charges. A mode's diffusivity sums its couplings to the others by the heat flux, and we gave that sum's delta function a Gaussian's standard deviation of 1.5 meV, which is four spacings of the lower half of the modes. The modes have Bose–Einstein statistics, and the structure is frozen at every temperature. Anharmonicity, the long free paths of sound waves, any electrons' heat and a film's interfaces are left out.", "known_error": "It usually reads low, and it failed its check on films. For about 55 bulk oxide glasses at room temperature, it gave a median 0.8 of the measured value, and 0.65 to 1.1 for eight in ten. About a quarter of those were measured as diffusivities, which we multiplied by our own heat capacities. For 19 oxide and nitride films the median was 0.8 too, but that range was 0.5 to 1.6, and it predicted the changes between one laboratory's films no better than assuming none. In–Zn and In–Ga–Zn oxides read 0.45 to 0.75, and no oxide of Hf or Zr could be checked. Other temperatures are nearly unchecked, and the cold values can be much lower still, as Si₃N₄'s was at 100 K.", "at_300_k_w_per_m_k": 1.23, "along_x_y_and_z_at_300_k_w_per_m_k": [1.23, 1.28, 1.18], "by_temperature_w_per_m_k": {"100 K": 0.56, "150 K": 0.829, "200 K": 1.01, "250 K": 1.14, "300 K": 1.23, "400 K": 1.35, "500 K": 1.42, "600 K": 1.47}}, "dielectric_response": {"method": "Perturbation theory in r²SCAN+rVV10 by our DFT code, on a shifted 2×2×2 mesh, with the ions' part from the harmonic modes at Γ. One soft mode can dominate that part in a cell.", "known_error": "These weren't themselves checked against measurements. In 356 oxide cells both constants were a median 2% above those of a method in VASP, whose static constant erred by about 25% against measured oxides. That one was 1.6 to 1.8 times too high for five of nine films with much La or Zr, and only 0.4 to 0.6 of the four highest measured constants, those of Nb₂O₅, SrTa₂O₆, LaLuO₃ and a bismuth borate.", "electronic_dielectric_constant": 2.9, "static_dielectric_constant": 8.88, "mean_born_charges_e": {"Mg": 2.08, "N": -2.12, "O": -1.82, "Si": 3.12}}, "run_times": ["r²SCAN+rVV10 relaxation, perturbation theory with a field and Allen–Feldman sums in our DFT code (99 atoms): 423 s on 16 vCPUs (AMD EPYC)."]}